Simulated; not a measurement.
{"formula": "Sc2MgZn16", "space_group": "R3m", "property": "orbital make-up of the electronic states", "method": {"name": "r²SCAN, with Löwdin's projections of the states", "program": "our DFT code", "known_error": "In our tests on 61 crystals, our DFT code and VASP agreed within 0.05 eV on a centre and 1 point on a share nine times in ten, but another choice of orbitals often changes a share by 10 to 60% of itself, and typically moves a centre by 0.1 eV, or by 0.3 for an early metal's d and 0.7 for a metal's p."}, "notes": ["Our DFT code projects the states on free atoms' orbitals, made orthogonal by Löwdin's method, and our own script averages over energy, so counts and shares are approximate.", "A shell's centre is the mean energy of the middle 80% of its filled states, over all its element's atoms, and its marks are the means around their 10% and 90% points. Its count includes its share of the bonds, so a formally empty shell has one too.", "In our tests against measurement (in arXiv:1505.05245 and arXiv:2007.11150), r²SCAN put the d states of Zn and Cd 1.6 to 3.2 eV too high.", "Energies are from the Fermi level, and states are counted down to −17 eV. A shell may have gaps between its marks, so its centre is a mean and needn't be a level. Weight in a distant band can pull a mark far out, and the centre too.", "Densities of states are of both spins, and are converged to about 5%, except beside narrow peaks and in dips. Those at the Fermi level are averaged over about 0.1 eV, so beside a steep edge they take in its tail.", "The d shell of Sc is wide enough to take in part of the neighbours' states, so its weight in the filled states and at the Fermi level can be too high."], "caution": "Some of these results are doubtful; see the notes after them.", "values": {"filled_shells": {"Sc 3d": {"electrons_per_atom": 2.4, "centre_eV": -1.56, "lower_mark_eV": -5.5, "upper_mark_eV": -0.2}, "Zn 3d": {"electrons_per_atom": 10.0, "centre_eV": -7.88, "lower_mark_eV": -8.6, "upper_mark_eV": -7.3}}, "states_at_the_fermi_level_per_eV_per_atom": 0.25, "mean_states_per_eV_per_atom_in_ranges_from_the_fermi_level": {"−1.5 to 0 eV": 0.32, "−0.3 to 0 eV": 0.29, "0 to 0.3 eV": 0.22, "0 to 1.5 eV": 0.29}, "shares_at_the_fermi_level_percent": {"Sc 3d": 37, "Zn 3d": 2, "the rest": 61}, "states_at_the_fermi_level_per_eV_per_atom_of_its_element": {"Sc 3d": 0.9, "Zn 3d": 0.006}}, "structure": {"cell": {"a": 8.792, "c": 12.922}, "sites": [["Sc", "3a", 0, 0, 0], ["Sc", "3a", 0, 0, 0.3225], ["Mg", "3a", 0, 0, 0.5686], ["Zn", "3a", 0, 0, 0.7764], ["Zn", "9b", 0.1615, 0.8385, 0.1464], ["Zn", "9b", 0.1684, 0.8316, 0.4946], ["Zn", "9b", 0.1732, 0.8268, 0.842], ["Zn", "18c", 0.0002, 0.3039, 0.6615]], "relaxed_in": "r²SCAN", "starting_structure": "a calculated one from the Alexandria database"}, "ground_state": {"method": "r²SCAN", "program": "our DFT code", "energy_above_hull_meV_per_atom": 14, "magnetic_order": "none"}, "notes_on_the_results": {"notes": ["Within 1.5 eV of the Fermi level the density of states, per eV and atom and averaged over about 0.1 eV, is highest (0.51) at +1.40 eV. Within 1.5 eV of the Fermi level it is lowest (0.19) at +0.60 eV.", "The rest of the states lies in shells that aren't named, such as most elements' outer s, or in no orbital, as between the atoms. At the Fermi level it is so large that the named shells are a poor description. Most metals' empty p shells aren't projected on, so their neighbours' counts and shares take in part of that weight."]}, "run_times": {"this_property": ["Our DFT code, r²SCAN single point with density of states (19 atoms, 6×6×6 k-mesh, 10×10×10 k-mesh for the density of states): 1.8 min on 16 vCPUs (Intel Xeon)."]}}